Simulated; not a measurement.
{"material": "amorphous SiO₂/largely crystalline HfO₂ with an oxide layer of 75% Hg and 25% Ta", "family": "dipole layers between amorphous silica and largely crystalline hafnia", "design": {"dopant": "Hg", "codopant": "Ta", "share": 25}, "added_cations_1e14_per_cm2": {"Hg": 5.44, "Ta": 1.81}, "method": "Learned potentials made this structure. NEP89 quenched the two films, and PET-MAD relaxed them, and then, with every mass set to 25 u, melted the middle of the stack at 5000 K, held it at 3200 K for 4.5 ps, cooled it to 1400 K in 9 ps and then to 100 K, and relaxed it. r²SCAN at 500 eV (PAW, Γ point, dipole correction) then relaxed it for up to 12 steps, towards 0.12 eV/Å. Atoms tagged 0 stayed where the potentials put them, and those tagged 2 moved as one body. The undoped stacks' and crystalline oxides' values were calculated beforehand in the DFT code, with the same PAW files. A threshold shift is the vacuum step of a blank, which is the same stack with a layer of HfO₂, less this stack's.", "check_against_measurements": "This method missed its check: for six elements, differences between mean shifts were 0.32 V off, where 0.25 was allowed and predicting no change gives 0.44. That supports a large change's direction, and not its size. The other quantities are unchecked. No measured shift was compared for Hg.", "limits": "There is no silicon channel, gate metal or fixed charge, and the layer was put at the interface by hand. The potentials have no explicit long-range electrostatics. PET-MAD's energies favour large dipoles more than r²SCAN's do, so it probably exaggerates differences between layers. The slab's free faces can set its gap. The melt's height is fixed by an assumed volume for each oxide, which the added thickness mostly repeats.", "note": "This is one small glass. Its step scatters from glass to glass by 0.6 to 1.2 V, depending on the layer, so only the mean of many is a prediction. A state's shares are as the DFT code divides it among the atoms, and another division would give other shares.", "zero_of_the_shifts": "The blank only adds HfO₂ to HfO₂, which should shift nothing, yet its vacuum step lies 0.26 ± 0.05 V from that of the stack with no layer, for an unknown cause. So the zero of these shifts is unsure by about that much, and those from the blank were mostly more negative than the measured ones.", "r2SCAN": {"vacuum_step_hafnia_less_silica_eV": -0.488, "slab_gap_eV": 0.619, "highest_filled_state_shares": {"O": 0.95, "Si": 0.0, "Hf": 0.05, "Ta": 0.0, "Hg": 0.0}, "lowest_empty_state_shares": {"O": 0.46, "Si": 0.0, "Hf": 0.03, "Ta": 0.01, "Hg": 0.51}, "threshold_shift_V": -1.104, "largest_force_left_eV_per_angstrom": 2.523, "dopants": {"Hg": {"effective_coordination_number": 2.92, "oxygen_bond_angstrom": 2.16, "share_of_its_oxygens_on_Si": 0.15, "share_of_its_oxygens_on_Hf": 0.69}, "Ta": {"effective_coordination_number": 4.88, "oxygen_bond_angstrom": 1.937, "share_of_its_oxygens_on_Si": 0.0, "share_of_its_oxygens_on_Hf": 0.9}}, "Si_O_Si_bridges": 47, "oxygens_on_one_Si": 2, "O_O_bonds": 0}, "structure_from_the_learned_potentials": {"cell_angstrom": [10.5, 10.5, 29.0], "elements": "O O O Si O Si O Si O O O Si Si O Si O Si O O Si O O O Si Si O O O Si Si O Si O Si O Si O Si O Si O O Si O Si O O O O Si O O O O O O O O O O Si O Si O Si O O O O O Si O O O O O Hf O Hf Hf Hf Hf O O O O Hf O O Hf O O Hf O O Hf O O Hf O O O Hf O O O O Hf O Hf Hf O O O Hf O Hf O Hf O Hf O O Hf O O O O O O O O O O Hf Hf O Hf O Hf O O Hf O O O Ta Ta Hg O O O Hg O O O Hg Hg O O Hg O Hg", "tags": "0001011001011100000101101101110001101010100110110100101011000011010100011111211122112121222222122211211121212212221112121112222121121121221221121111111111111111111", "positions_angstrom": [[5.747, 2.725, 7.536], [1.735, 3.892, 5.567], [0.318, 4.396, 7.714], [6.191, 3.089, 9.039], [6.294, 5.914, 7.396], [4.854, 3.976, 11.511], [1.702, 4.133, 9.897], [0.259, 4.372, 6.086], [9.318, 0.576, 5.305], [9.735, 6.725, 15.349], [5.131, 6.697, 5.3], [9.73, 9.256, 11.29], [0.591, 5.052, 9.15], [1.217, 2.215, 11.634], [8.843, 1.992, 5.966], [10.344, 5.91, 5.683], [7.461, 5.685, 8.498], [9.013, 8.357, 5.945], [1.593, 8.544, 7.669], [6.747, 9.068, 10.977], [6.5, 4.325, 5.345], [5.652, 8.951, 9.757], [10.012, 0.214, 12.067], [5.953, 2.95, 5.947], [1.484, 8.135, 9.235], [6.678, 7.748, 11.95], [3.918, 0.04, 8.532], [9.733, 4.983, 10.04], [9.538, 4.543, 11.598], [4.255, 8.959, 8.91], [9.634, 3.344, 5.476], [9.035, 6.769, 6.147], [1.346, 0.962, 8.338], [1.748, 3.769, 11.477], [3.97, 0.652, 11.309], [6.416, 5.857, 5.766], [0.417, 8.926, 10.189], [2.049, 9.017, 6.187], [6.247, 1.678, 9.878], [10.226, 0.905, 8.368], [7.119, 6.369, 9.913], [4.352, 7.884, 7.639], [3.193, 3.701, 6.295], [1.13, 6.568, 9.185], [6.962, 6.196, 11.531], [0.735, 9.336, 5.329], [2.991, 8.422, 9.825], [5.678, 5.296, 11.985], [9.304, 1.963, 7.534], [5.493, 1.2, 11.292], [8.743, 6.346, 7.72], [9.842, 10.011, 7.642], [0.574, 4.679, 12.226], [4.4, 3.028, 5.382], [8.298, 9.238, 10.494], [3.531, 5.275, 6.776], [5.051, 3.927, 9.881], [3.274, 4.03, 11.961], [7.236, 1.981, 5.63], [2.794, 10.474, 6.294], [9.833, 9.723, 6.042], [7.792, 6.409, 5.192], [10.184, 1.678, 11.369], [9.212, 2.94, 11.726], [3.943, 6.858, 6.402], [9.816, 1.251, 9.861], [7.516, 4.09, 8.815], [9.681, 8.212, 12.5], [2.828, 7.73, 5.589], [3.059, 2.506, 7.417], [2.815, 0.906, 7.647], [6.405, 10.433, 11.836], [0.322, 10.447, 18.378], [4.043, 3.043, 17.88], [5.5, 2.613, 12.141], [6.692, 7.469, 15.421], [0.497, 5.665, 23.378], [5.494, 5.613, 19.883], [7.57, 2.807, 16.034], [8.974, 9.874, 17.704], [2.248, 8.33, 22.273], [7.496, 5.666, 23.378], [5.706, 7.039, 17.904], [8.327, 0.018, 19.419], [7.498, 6.918, 21.794], [9.088, 4.196, 16.354], [9.246, 8.329, 22.276], [5.706, 2.939, 20.247], [7.495, 4.194, 21.99], [5.744, 3.078, 22.28], [0.496, 9.445, 21.99], [9.245, 4.518, 23.805], [7.498, 0.414, 23.384], [7.494, 1.668, 21.802], [3.782, 8.594, 17.991], [0.497, 0.413, 23.384], [5.751, 9.767, 23.805], [2.247, 4.516, 23.807], [4.592, 1.257, 17.158], [2.262, 3.076, 20.186], [7.499, 9.447, 21.987], [0.174, 5.295, 19.109], [7.274, 7.055, 19.462], [6.704, 4.746, 15.748], [5.742, 1.71, 23.756], [8.114, 5.606, 18.343], [2.245, 6.958, 23.746], [10.462, 8.256, 14.33], [5.746, 6.961, 23.748], [3.995, 5.666, 23.376], [4.07, 4.02, 19.573], [3.993, 4.193, 21.988], [9.244, 9.765, 23.808], [9.248, 1.708, 23.756], [0.496, 7.064, 19.667], [5.229, 9.961, 15.834], [9.392, 3.939, 18.392], [2.244, 1.706, 23.759], [7.181, 1.631, 19.585], [5.744, 4.52, 23.802], [4.198, 7.193, 19.538], [8.125, 1.821, 14.283], [2.584, 4.783, 15.686], [2.244, 3.076, 22.283], [0.496, 6.918, 21.792], [3.997, 6.918, 21.792], [2.249, 9.764, 23.803], [3.01, 5.675, 18.996], [9.249, 6.959, 23.75], [8.092, 8.052, 17.685], [0.452, 2.716, 17.984], [0.496, 1.666, 21.801], [2.767, 0.324, 17.021], [2.259, 8.154, 20.11], [9.244, 3.078, 22.282], [0.811, 1.729, 19.641], [3.994, 1.667, 21.801], [5.749, 8.33, 22.274], [5.829, 8.293, 20.202], [3.999, 0.413, 23.383], [4.001, 9.446, 21.989], [9.345, 2.725, 20.114], [8.054, 6.244, 16.369], [0.496, 4.193, 21.991], [9.214, 7.826, 20.108], [2.385, 0.37, 19.742], [5.184, 8.084, 16.367], [2.165, 9.67, 18.365], [10.289, 1.156, 15.084], [8.19, 0.894, 16.764], [3.843, 7.238, 15.519], [5.63, 2.236, 15.785], [2.901, 10.03, 12.631], [1.74, 8.967, 13.836], [0.966, 7.985, 17.826], [5.73, 0.702, 18.587], [1.854, 6.389, 16.763], [6.825, 0.24, 14.682], [9.691, 9.584, 15.494], [8.309, 5.46, 12.136], [4.66, 4.742, 15.801], [7.569, 2.94, 18.129], [1.369, 3.072, 15.659]]}, "structure_after_r2SCAN": {"cell_angstrom": [10.5, 10.5, 29.0], "elements": "O O O Si O Si O Si O O O Si Si O Si O Si O O Si O O O Si Si O O O Si Si O Si O Si O Si O Si O Si O O Si O Si O O O O Si O O O O O O O O O O Si O Si O Si O O O O O Si O O O O O Hf O Hf Hf Hf Hf O O O O Hf O O Hf O O Hf O O Hf O O Hf O O O Hf O O O O Hf O Hf Hf O O O Hf O Hf O Hf O Hf O O Hf O O O O O O O O O O Hf Hf O Hf O Hf O O Hf O O O Ta Ta Hg O O O Hg O O O Hg Hg O O Hg O Hg", "tags": "0001011001011100000101101101110001101010100110110100101011000011010100011111211122112121222222122211211121212212221112121112222121121121221221121111111111111111111", "positions_angstrom": [[5.747, 2.725, 7.536], [1.735, 3.892, 5.567], [0.318, 4.396, 7.714], [6.221, 3.086, 9.028], [6.294, 5.914, 7.396], [4.894, 3.942, 11.521], [1.793, 4.192, 9.872], [0.259, 4.372, 6.086], [9.318, 0.576, 5.305], [11.585, 6.406, 15.027], [5.131, 6.697, 5.3], [9.834, 9.136, 11.195], [0.609, 5.032, 9.153], [1.301, 2.165, 11.493], [8.843, 1.992, 5.966], [10.344, 5.91, 5.683], [7.461, 5.685, 8.498], [9.013, 8.357, 5.945], [1.593, 8.544, 7.669], [6.831, 9.027, 10.944], [6.5, 4.325, 5.345], [5.684, 8.945, 9.755], [9.927, 0.096, 12.008], [5.953, 2.95, 5.947], [1.526, 8.115, 9.21], [6.733, 7.733, 11.951], [3.918, 0.04, 8.532], [9.757, 4.865, 10.04], [9.557, 4.46, 11.602], [4.292, 8.962, 8.888], [9.634, 3.344, 5.476], [9.035, 6.769, 6.147], [1.346, 0.962, 8.338], [1.798, 3.723, 11.427], [4.165, 0.713, 11.246], [6.416, 5.857, 5.766], [0.503, 9.028, 10.065], [2.049, 9.017, 6.187], [6.415, 1.697, 9.852], [10.226, 0.905, 8.368], [7.132, 6.378, 9.904], [4.352, 7.884, 7.639], [3.193, 3.701, 6.295], [1.077, 6.576, 9.204], [6.99, 6.178, 11.514], [0.735, 9.336, 5.329], [3.042, 8.376, 9.8], [5.704, 5.285, 11.961], [9.304, 1.963, 7.534], [5.7, 1.217, 11.267], [8.743, 6.346, 7.72], [9.842, 10.011, 7.642], [0.607, 4.608, 12.194], [4.4, 3.028, 5.382], [8.384, 9.046, 10.45], [3.531, 5.275, 6.776], [5.062, 3.866, 9.889], [3.317, 3.947, 11.963], [7.236, 1.981, 5.63], [2.794, 10.474, 6.294], [9.833, 9.723, 6.042], [7.792, 6.409, 5.192], [10.234, 1.63, 11.458], [9.2, 2.868, 11.819], [3.943, 6.858, 6.402], [9.862, 1.279, 9.885], [7.516, 4.09, 8.815], [10.118, 8.036, 12.313], [2.828, 7.73, 5.589], [3.059, 2.506, 7.417], [2.815, 0.906, 7.647], [6.584, 10.422, 11.765], [2.465, 10.03, 17.974], [6.034, 2.703, 17.249], [5.641, 2.619, 12.142], [8.957, 7.345, 14.866], [2.655, 5.346, 22.8], [7.607, 5.313, 19.356], [9.627, 2.559, 15.646], [11.076, 9.532, 17.376], [4.406, 8.01, 21.695], [9.654, 5.347, 22.8], [7.902, 6.595, 17.164], [10.383, -0.356, 19.024], [9.655, 6.599, 21.216], [11.153, 3.93, 15.951], [11.404, 8.01, 21.698], [7.812, 2.59, 19.663], [9.652, 3.875, 21.412], [7.901, 2.759, 21.702], [2.653, 9.125, 21.412], [11.402, 4.199, 23.227], [9.655, 0.094, 22.806], [9.652, 1.348, 21.224], [5.973, 8.264, 17.361], [2.654, 0.093, 22.806], [7.908, 9.447, 23.227], [4.404, 4.196, 23.229], [6.675, 0.886, 16.538], [4.376, 2.718, 19.568], [9.657, 9.128, 21.408], [2.398, 4.925, 18.41], [9.443, 6.79, 19.05], [8.763, 4.449, 15.197], [7.899, 1.391, 23.178], [10.241, 5.284, 18.004], [4.402, 6.639, 23.167], [11.421, 7.887, 13.836], [7.904, 6.642, 23.169], [6.153, 5.346, 22.798], [6.226, 3.689, 19.028], [6.15, 3.873, 21.409], [11.402, 9.445, 23.23], [11.405, 1.389, 23.178], [2.716, 6.683, 19.065], [7.399, 9.678, 15.346], [11.453, 3.673, 17.933], [4.401, 1.386, 23.18], [9.285, 1.321, 18.988], [7.901, 4.201, 23.224], [6.37, 6.802, 18.946], [10.528, 1.726, 13.932], [4.665, 4.394, 14.966], [4.402, 2.756, 21.704], [2.654, 6.598, 21.214], [6.154, 6.599, 21.214], [4.406, 9.444, 23.225], [5.128, 5.321, 18.408], [11.406, 6.64, 23.172], [10.136, 7.773, 17.274], [2.432, 2.134, 17.366], [2.654, 1.346, 21.222], [4.79, -0.029, 16.368], [4.421, 7.833, 19.489], [11.402, 2.758, 21.703], [2.999, 1.294, 19.172], [6.151, 1.347, 21.222], [7.907, 8.01, 21.695], [7.941, 7.983, 19.593], [6.156, 0.094, 22.805], [6.158, 9.126, 21.411], [11.521, 2.352, 19.523], [9.925, 5.912, 16.064], [2.654, 3.873, 21.412], [11.452, 7.507, 19.506], [4.597, 0.031, 19.119], [7.321, 7.778, 15.771], [4.328, 9.286, 17.784], [12.332, 1.094, 15.039], [10.36, 0.72, 16.521], [6.014, 6.903, 14.873], [7.772, 1.887, 15.235], [3.462, 9.647, 12.228], [2.665, 8.075, 13.059], [3.12, 7.669, 17.214], [7.83, 0.416, 17.958], [3.941, 6.255, 15.871], [9.24, -0.158, 14.433], [11.498, 9.413, 15.078], [8.32, 5.404, 12.1], [6.742, 4.388, 15.122], [9.549, 2.807, 17.664], [3.734, 3.114, 16.066]]}, "run_times": ["melt and quench of 2 cells with the learned potential PET-MAD, 64 runs (163 atoms): 2,090 to 4,747 s each on 4 vCPUs (AMD EPYC, Intel Xeon).", "r²SCAN relaxation, 121 runs (163 atoms): 178 to 1,068 s each on 16 vCPUs (AMD EPYC, Intel Xeon).", "HSE06 single point, 3 runs (163 atoms): 569 to 988 s each on 16 vCPUs (AMD EPYC, Intel Xeon)."]}